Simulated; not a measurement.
{"formula": "K3TeF", "space_group": "Pm-3m", "property": "spin–orbit splittings at the band edges", "method": {"name": "r²SCAN with spin–orbit coupling", "program": "dft", "known_error": "In our tests on 11 semiconductors with no atom heavier than tellurium, r²SCAN's split-off energies were typically 5% under the measured ones (in Carrier and Wei, arXiv:cond-mat/0403409), while its gaps are usually too narrow, and its spin splittings have had only one test against measurement (Sakano et al., arXiv:1205.3005)."}, "notes": ["The bands, and so the gap, were made self-consistent with spin–orbit coupling, with no atom moved.", "The crystal has an inversion, which with time reversal keeps every level twofold, so no band's spins are split.", "The remaining notes are on the crystal's structure and ground state.", "The gap in r²SCAN+rVV10 is typically 20 to 30% too narrow, by our tests.", "With spin–orbit coupling a gap in r²SCAN+rVV10 is usually too narrow, so it needn't be nearer the real one than the gap without."], "structure": {"cell": {"a": 5.212}, "sites": [["K", "3c", 0, 0.5, 0.5], ["Te", "1a", 0, 0, 0], ["F", "1b", 0.5, 0.5, 0.5]], "relaxed_in": "r²SCAN+rVV10", "starting_structure": "a calculated one from the Open Quantum Materials Database"}, "values": {"r²SCAN_gap_without_the_coupling_eV": 3.23, "r²SCAN_gap_with_the_coupling_eV": 3.01, "valence_top_at": "Γ", "conduction_bottom_at": "Γ", "valence_split_off_energy_eV": 0.7, "valence_spin_splitting_meV": 0, "valence_spin_splitting_coefficient_α_eV_Å": 0, "conduction_spin_splitting_meV": 0, "conduction_spin_splitting_coefficient_α_eV_Å": 0}, "ground_state": {"method": "r²SCAN+rVV10", "program": "dft", "energy_above_hull_meV_per_atom": 0, "magnetic_order": "none"}, "notes_on_the_results": {"notes": ["Without the coupling, the valence edge at Γ is a threefold level. With it, the edge there is fourfold, counting spins, and a twofold level lies 695 meV lower, which is the split-off energy.", "Without the coupling, the conduction edge isn't a threefold level that lies clear of the other bands, so it gets no split-off energy."]}, "run_times": {"this_property": ["r²SCAN single point, 2 runs (5 atoms): 2 s (54 k-points) and 4 s (256 k-points) on 4 vCPUs (AMD EPYC).", "r²SCAN single point with band energies, 2 runs (5 atoms, 54 k-points): 2 s (bands at 2 k-points) and 3 s (bands at 36 k-points) on 4 vCPUs (AMD EPYC).", "r²SCAN+SOC single point with band energies (5 atoms, 54 k-points, with a search for the band edges over many further k-points): 5 s on 16 vCPUs (AMD EPYC).", "Together these used 2.1 vCPU-minutes."]}}